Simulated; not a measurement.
{"material": "amorphous SiO₂/largely crystalline HfO₂ with an oxide layer of 75% Al and 25% Eu", "family": "dipole layers between amorphous silica and largely crystalline hafnia", "design": {"dopant": "Eu", "codopant": "Al", "share": 75}, "added_cations_1e14_per_cm2": {"Al": 5.44, "Eu": 1.81}, "method": "Learned potentials made this structure. NEP89 quenched the two films, and PET-MAD relaxed them, and then, with every mass set to 25 u, melted the middle of the stack at 5000 K, held it at 3200 K for 4.5 ps, cooled it to 1400 K in 9 ps and then to 100 K, and relaxed it. r²SCAN in VASP at 420 eV (PAW, Γ point, dipole correction) then relaxed it for up to 12 steps, towards 0.12 eV/Å. Atoms tagged 0 stayed where the potentials put them, and those tagged 2 moved as one body. A threshold shift is the vacuum step of a blank, which is the same stack with a layer of HfO₂, less this stack's. The learned potential is poor for open 4f shells, so it melted Y in place of Eu, and only the DFT relaxation tells the two apart. There Eu is trivalent, with its 4f electrons held in the core, so their levels are left out of the gap. Our DFT code has no PAW file of Eu, Gd or Yb with 4f in the core, so VASP calculated these cells. The undoped ones are our DFT code's.", "check_against_measurements": "This method missed its check: for six elements, differences between mean shifts were 0.32 V off, where 0.25 was allowed and predicting no change gives 0.44. That supports a large change's direction, and not its size. The other quantities are unchecked. Measured with Al alone, in other stacks: +40 mV for each 10¹⁴/cm² (Suarez-Segovia et al., IEEE Electron Device Letters), and +0.12 V for 0.56 nm of its oxide (Zheng et al., IEEE Transactions on Electron Devices, 2022). No measured shift was compared for Eu.", "limits": "There is no silicon channel, gate metal or fixed charge, and the layer was put at the interface by hand. The potentials have no explicit long-range electrostatics. PET-MAD's energies favour large dipoles more than r²SCAN's do, so it probably exaggerates differences between layers. The slab's free faces can set its gap. The melt's height is fixed by an assumed volume for each oxide, which the added thickness mostly repeats.", "note": "This is one small glass. Its step scatters from glass to glass by 0.6 to 1.2 V, depending on the layer, so only the mean of many is a prediction. A state's shares are of its weight inside VASP's PAW spheres, and another division would give other shares.", "zero_of_the_shifts": "The blank only adds HfO₂ to HfO₂, which should shift nothing, yet its vacuum step lies 0.26 ± 0.05 V from that of the stack with no layer, for an unknown cause. So the zero of these shifts is unsure by about that much, and those from the blank were mostly more negative than the measured ones.", "threshold_shift_of_all_cells_V": {"mean": 0.061, "standard_error": 0.088, "cells": 125, "mean_from_the_stack_with_no_layer": 0.329}, "r2SCAN": {"vacuum_step_hafnia_less_silica_eV": -1.783, "slab_gap_eV": 3.863, "highest_filled_state_shares": {"O": 0.95, "Si": 0.0, "Hf": 0.04, "Al": 0.01, "Eu": 0.01}, "lowest_empty_state_shares": {"O": 0.14, "Si": 0.0, "Hf": 0.86, "Al": 0.0, "Eu": 0.0}, "threshold_shift_V": 0.681, "largest_force_left_eV_per_angstrom": 1.015, "dopants": {"Al": {"effective_coordination_number": 4.42, "oxygen_bond_angstrom": 1.826, "share_of_its_oxygens_on_Si": 0.3, "share_of_its_oxygens_on_Hf": 0.8}, "Eu": {"effective_coordination_number": 5.92, "oxygen_bond_angstrom": 2.374, "share_of_its_oxygens_on_Si": 0.5, "share_of_its_oxygens_on_Hf": 0.67}}, "Si_O_Si_bridges": 39, "oxygens_on_one_Si": 20, "O_O_bonds": 0}, "structure_from_the_learned_potentials": {"cell_angstrom": [10.5, 10.5, 29.0], "elements": "O Si O Si O O Si Si O Si O Si O O O O Si O O O O Si Si O O O Si O O O O O Si O O O O Si O O O O Si O O Si Si Si O O O Si O O Si O O O O O O Si Si O O O O O Si Si Si Si O O O O O Hf O Hf O Hf O O O O Hf O O O Hf O O O Hf Hf O O O O O Hf O O O Hf O O O O O Hf Hf Hf Hf Hf Hf O O Hf O O O O Hf Hf O Hf O O Hf O Hf O O O O Hf Hf Hf O O O O O O O O O Al Al O Al O O Eu Eu Al O O Al O Al O", "tags": "11000111100000111010100001100110101010001001010000001100100111111111110012121112111122121221121111122122122212211212212221221212222211112212121111111111111111111111", "positions_angstrom": [[1.498, 9.633, 13.233], [7.488, 3.664, 10.96], [5.775, 4.204, 5.75], [0.482, 7.724, 6.394], [7.397, 4.171, 7.76], [2.938, 3.732, 10.173], [5.56, 9.92, 11.272], [1.922, 8.169, 12.655], [7.633, 5.07, 10.14], [7.151, 4.893, 6.314], [1.87, 5.605, 8.629], [2.647, 4.184, 8.64], [4.549, 8.046, 6.652], [10.038, 4.964, 7.625], [6.884, 2.64, 9.847], [8.796, 2.915, 11.568], [6.686, 6.373, 9.848], [0.224, 9.252, 5.849], [7.737, 7.596, 9.769], [6.677, 8.81, 7.765], [4.627, 0.594, 11.944], [1.114, 0.074, 6.302], [10.056, 5.0, 5.994], [2.691, 8.866, 8.555], [0.391, 0.531, 7.67], [1.437, 4.899, 11.981], [2.862, 4.157, 11.728], [0.072, 7.45, 7.969], [1.223, 1.496, 5.521], [10.338, 6.016, 10.218], [0.56, 9.56, 18.289], [8.544, 4.627, 5.49], [2.996, 9.222, 10.085], [0.797, 4.043, 5.514], [2.829, 2.916, 12.738], [3.434, 2.932, 5.805], [6.886, 10.069, 10.265], [5.918, 7.465, 7.283], [4.088, 4.281, 7.904], [10.306, 6.548, 5.512], [0.588, 7.266, 12.589], [8.363, 1.619, 7.855], [0.286, 5.98, 8.65], [8.974, 0.444, 12.545], [2.669, 10.062, 6.355], [2.203, 3.756, 17.961], [9.507, 0.617, 8.478], [7.537, 9.067, 9.11], [5.611, 6.534, 8.575], [2.092, 7.518, 6.342], [8.942, 9.605, 8.582], [4.738, 3.371, 6.708], [0.623, 1.886, 12.125], [9.809, 1.092, 9.985], [7.131, 2.637, 8.245], [1.788, 3.089, 7.767], [9.58, 5.156, 12.761], [5.706, 2.26, 7.478], [6.842, 6.506, 6.346], [6.465, 4.046, 12.184], [4.602, 9.163, 10.195], [9.655, 1.479, 11.531], [5.576, 5.404, 12.366], [5.786, 6.464, 11.177], [4.0, 5.124, 12.29], [2.486, 8.085, 11.149], [5.927, 8.979, 12.561], [2.323, 0.088, 10.589], [2.011, 9.008, 17.796], [0.123, 5.915, 11.82], [1.808, 2.898, 6.13], [3.081, 8.616, 6.99], [3.46, 9.819, 17.958], [2.017, 8.924, 23.506], [10.169, 1.754, 14.748], [5.517, 8.922, 23.502], [9.811, 4.156, 15.75], [0.39, 6.288, 19.247], [9.008, 5.666, 19.727], [3.768, 2.524, 23.068], [0.982, 2.614, 18.566], [3.798, 0.892, 19.312], [9.231, 6.621, 15.377], [3.463, 2.719, 18.596], [3.77, 3.994, 21.678], [7.269, 3.992, 21.687], [5.381, 3.728, 17.504], [2.026, 6.481, 23.451], [4.351, 7.365, 16.06], [0.267, 3.996, 21.69], [7.266, 2.52, 23.073], [7.623, 8.046, 18.054], [5.557, 0.106, 19.852], [9.016, 6.48, 23.458], [3.776, 6.282, 19.337], [0.199, 0.801, 19.267], [5.121, 9.748, 15.399], [3.158, 7.727, 13.72], [2.039, 5.262, 19.924], [2.021, 3.672, 23.498], [7.271, 1.267, 21.487], [5.336, 8.137, 14.203], [3.775, 6.522, 21.492], [0.26, 1.27, 21.492], [1.554, 5.981, 15.299], [5.52, 5.111, 21.975], [0.265, 9.242, 21.693], [7.27, 6.52, 21.496], [10.214, 7.089, 17.524], [3.766, 9.242, 21.686], [9.015, 3.671, 23.506], [10.431, 2.419, 16.653], [2.638, 0.937, 12.379], [3.768, 7.773, 23.079], [5.676, 8.613, 17.185], [0.267, 7.775, 23.086], [9.017, 5.112, 21.982], [2.055, 0.248, 19.937], [5.518, 1.228, 23.438], [7.267, 7.772, 23.082], [3.766, 1.267, 21.487], [8.963, 0.017, 19.914], [7.269, 9.239, 21.688], [5.519, 6.478, 23.452], [8.922, 8.236, 16.393], [0.266, 2.524, 23.076], [4.581, 1.747, 16.463], [5.518, 10.356, 21.969], [0.269, 6.523, 21.501], [9.015, 8.923, 23.51], [2.016, 10.359, 21.975], [5.515, 3.67, 23.499], [7.127, 6.409, 19.209], [6.778, 5.382, 17.536], [6.552, 10.488, 17.423], [6.446, 2.606, 18.71], [2.015, 1.232, 23.443], [9.016, 10.359, 21.976], [7.305, 0.914, 19.083], [2.02, 5.112, 21.976], [2.588, 0.84, 14.466], [9.013, 1.229, 23.449], [3.542, 4.929, 17.801], [5.49, 5.235, 19.838], [7.406, 0.895, 14.955], [0.902, 4.92, 17.784], [6.95, 7.912, 15.611], [5.233, 7.612, 18.889], [2.08, 3.201, 16.349], [5.964, 0.765, 15.844], [8.923, 0.531, 14.287], [5.954, 6.129, 13.775], [0.123, 5.732, 16.243], [9.168, 1.521, 17.907], [2.199, 7.582, 18.65], [0.358, 3.596, 13.605], [7.419, 5.299, 15.335], [2.885, 1.635, 15.989], [1.35, 0.796, 16.561], [9.836, 9.685, 15.206], [2.705, 7.236, 15.419], [6.178, 3.65, 15.76], [1.185, 10.18, 15.061], [1.879, 8.719, 16.127]]}, "structure_after_r2SCAN": {"cell_angstrom": [10.5, 10.5, 29.0], "elements": "O Si O Si O O Si Si O Si O Si O O O O Si O O O O Si Si O O O Si O O O O O Si O O O O Si O O O O Si O O Si Si Si O O O Si O O Si O O O O O O Si Si O O O O O Si Si Si Si O O O O O Hf O Hf O Hf O O O O Hf O O O Hf O O O Hf Hf O O O O O Hf O O O Hf O O O O O Hf Hf Hf Hf Hf Hf O O Hf O O O O Hf Hf O Hf O O Hf O Hf O O O O Hf Hf Hf O O O O O O O O O Al Al O Al O O Eu Eu Al O O Al O Al O", "tags": "11000111100000111010100001100110101010001001010000001100100111111111110012121112111122121221121111122122122212211212212221221212222211112212121111111111111111111111", "positions_angstrom": [[1.431, 9.638, 13.112], [7.509, 3.649, 10.96], [5.775, 4.204, 5.75], [0.482, 7.724, 6.394], [7.397, 4.171, 7.76], [2.942, 3.658, 10.14], [5.55, 9.919, 11.252], [1.803, 8.158, 12.53], [7.627, 5.061, 10.153], [7.151, 4.893, 6.314], [1.87, 5.605, 8.629], [2.647, 4.184, 8.64], [4.549, 8.046, 6.652], [10.038, 4.964, 7.625], [6.853, 2.655, 9.849], [8.758, 2.846, 11.578], [6.701, 6.376, 9.834], [0.224, 9.252, 5.849], [7.749, 7.596, 9.761], [6.677, 8.81, 7.765], [4.595, 0.572, 11.95], [1.114, 0.074, 6.302], [10.056, 5.0, 5.994], [2.691, 8.866, 8.555], [0.391, 0.531, 7.67], [1.517, 4.958, 11.908], [2.889, 4.141, 11.666], [0.072, 7.45, 7.969], [1.223, 1.496, 5.521], [10.3, 5.958, 10.197], [0.582, 9.164, 18.108], [8.544, 4.627, 5.49], [2.969, 9.23, 10.065], [0.797, 4.043, 5.514], [2.85, 2.924, 12.719], [3.434, 2.932, 5.805], [6.851, 10.09, 10.217], [5.918, 7.465, 7.283], [4.088, 4.281, 7.904], [10.306, 6.548, 5.512], [0.46, 7.261, 12.519], [8.363, 1.619, 7.855], [0.286, 5.98, 8.65], [9.107, 0.35, 12.445], [2.669, 10.062, 6.355], [2.125, 3.71, 17.878], [9.507, 0.617, 8.478], [7.537, 9.067, 9.11], [5.611, 6.534, 8.575], [2.092, 7.518, 6.342], [8.942, 9.605, 8.582], [4.738, 3.371, 6.708], [0.675, 1.908, 12.06], [9.85, 1.143, 9.943], [7.131, 2.637, 8.245], [1.788, 3.089, 7.767], [9.663, 4.998, 12.737], [5.706, 2.26, 7.478], [6.842, 6.506, 6.346], [6.543, 4.082, 12.249], [4.567, 9.122, 10.232], [9.699, 1.478, 11.491], [5.596, 5.442, 12.351], [5.832, 6.498, 11.18], [4.064, 5.069, 12.179], [2.319, 8.077, 11.014], [5.972, 8.951, 12.483], [2.332, 0.119, 10.558], [2.019, 8.769, 17.471], [0.116, 5.851, 11.789], [1.808, 2.898, 6.13], [3.081, 8.616, 6.99], [3.511, 9.495, 17.628], [2.055, 8.574, 22.948], [10.28, 1.555, 14.742], [5.555, 8.572, 22.944], [9.63, 4.029, 15.449], [0.312, 6.1, 18.75], [8.99, 5.381, 19.22], [3.806, 2.175, 22.51], [0.918, 2.533, 18.408], [3.939, 0.778, 18.782], [8.905, 6.421, 15.074], [3.41, 2.72, 18.46], [3.808, 3.644, 21.119], [7.307, 3.643, 21.128], [5.259, 3.508, 17.461], [2.064, 6.131, 22.892], [4.229, 7.386, 15.864], [0.305, 3.647, 21.131], [7.304, 2.17, 22.514], [7.576, 7.865, 17.776], [5.586, -0.334, 19.295], [9.054, 6.13, 22.899], [3.799, 6.105, 18.824], [0.29, 0.542, 18.77], [5.025, 9.859, 15.144], [3.071, 7.658, 13.505], [2.016, 4.854, 19.3], [2.059, 3.323, 22.94], [7.309, 0.918, 20.928], [5.261, 8.172, 14.099], [3.813, 6.172, 20.934], [0.297, 0.921, 20.933], [1.431, 5.852, 14.997], [5.558, 4.762, 21.416], [0.303, 8.893, 21.134], [7.308, 6.171, 20.937], [10.101, 6.939, 17.129], [3.804, 8.892, 21.127], [9.053, 3.322, 22.948], [10.379, 2.518, 16.577], [2.605, 0.911, 12.342], [3.806, 7.424, 22.52], [5.55, 8.7, 17.008], [0.305, 7.426, 22.527], [9.055, 4.762, 21.424], [2.162, 0.114, 19.409], [5.556, 0.878, 22.88], [7.305, 7.423, 22.524], [3.804, 0.918, 20.928], [9.022, -0.296, 19.385], [7.307, 8.89, 21.129], [5.556, 6.128, 22.893], [8.694, 8.074, 16.055], [0.304, 2.174, 22.518], [4.36, 1.416, 16.643], [5.556, 10.006, 21.411], [0.307, 6.173, 20.942], [9.053, 8.574, 22.952], [2.054, 10.01, 21.416], [5.552, 3.32, 22.94], [7.12, 6.148, 18.688], [6.775, 5.014, 17.066], [6.675, 10.451, 17.031], [6.066, 2.23, 18.69], [2.053, 0.882, 22.884], [9.053, 10.01, 21.417], [7.38, 0.733, 18.717], [2.058, 4.763, 21.418], [2.411, 0.84, 14.431], [9.051, 0.88, 22.891], [3.512, 4.793, 17.327], [5.473, 4.896, 19.268], [7.352, 1.046, 14.589], [0.672, 4.692, 17.348], [6.806, 8.118, 15.409], [5.277, 7.337, 18.522], [1.98, 3.052, 16.165], [5.972, 0.92, 15.598], [8.892, 0.493, 14.165], [5.918, 6.053, 13.806], [-0.097, 5.668, 15.842], [9.063, 1.575, 17.714], [2.198, 7.272, 18.21], [0.635, 3.542, 13.645], [7.449, 4.574, 14.864], [2.729, 1.448, 16.014], [1.213, 0.635, 16.662], [9.693, 9.586, 15.064], [2.612, 7.126, 15.154], [6.081, 2.88, 15.734], [0.978, 10.182, 14.935], [1.771, 8.621, 15.821]]}, "run_times": ["melt and quench of 2 cells with the learned potential PET-MAD, 64 runs (164 atoms): 3,118 to 6,490 s each on 4 vCPUs (AMD EPYC).", "r²SCAN relaxation in VASP, 128 runs (164 atoms): 824 to 10,440 s each on 16 vCPUs (AMD EPYC, Intel Xeon).", "HSE06 single point in VASP, 4 runs (164 atoms): 1,146 to 2,116 s each on 16 vCPUs (AMD EPYC)."]}